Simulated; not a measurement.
{"formula": "Sr2CaBN3", "space_group": "P4/mmm", "property": "point defect", "of": {"defect": "Li on Ca's site"}, "method": {"name": "DD-RSH-CAM supercell at one k-point, with the atoms held where r²SCAN left them after a search in PBEsol, and corrected for its size", "program": "VASP 6.6.1, with our DFT code for the band gap and the permittivities, and pydefect 0.10.1 for the correction", "known_error": "Four deep acceptors' levels were 0.4 to 1.2 eV deeper than measured."}, "notes": ["Charges from +3 to −1 were calculated, in a supercell of 56 atoms whose images lie 10.5 Å apart. There, at one mean-value k-point, away from Γ, VASP relaxed 18 defect structures with PBEsol, and then, with r²SCAN, the best at each charge that the defect held. A relaxation stops, often at its first step in the second functional, once it is predicted to gain under 4 meV more in the first or 8 meV in the second, and that gain is counted. One that runs out of steps may have up to 50 meV left. The size correction (after Kumagai and Oba) uses a static permittivity of 24 to 124 by axis.", "VASP then ran DD-RSH-CAM on four of the defect's structures and on the perfect cell, with the atoms held. Those are the states that were stable in r²SCAN or might become so, and the hybrid hasn't tested any other charge. The valence-band top is the perfect cell's highest level, moved by r²SCAN's step from its k-point to the true top, and the gap of 2.2 eV is DD-RSH-CAM's by our DFT code. DD-RSH-CAM's share of exact exchange falls from 100% at short range to 20% at long range, which is the inverse of the crystal's electronic permittivity, and is half way between at 0.4 Å.", "Each charge's spin was chosen at a k-point that splits degenerate levels, and in PBEsol unless another came close there, so a higher one may be the true one. Only the nearest neighbours are listed, so longer bonds may be left out.", "The remaining notes are on the crystal's structure and ground state.", "The gap in r²SCAN is typically 20 to 30% too narrow, by our tests."], "caution": "Some of these results are doubtful; see the notes after them.", "values": {"host_band_gap_eV": 2.18, "stable_charges": null, "transition_levels": [{"charges": "+3/+2", "above_valence_band_eV": null, "below_conduction_band_eV": null}, {"charges": "+2/-1", "above_valence_band_eV": null, "below_conduction_band_eV": null}]}, "structure": {"cell": {"a": 3.716, "c": 8.379}, "sites": [["Sr", "2g", 0, 0, 0.2849], ["Ca", "1c", 0.5, 0.5, 0], ["B", "1d", 0.5, 0.5, 0.5], ["N", "1a", 0, 0, 0], ["N", "2h", 0.5, 0.5, 0.3392]], "relaxed_in": "r²SCAN", "starting_structure": "a calculated one, made by putting other elements into a structure from the Materials Project or the Crystallography Open Database and relaxing it with the learned potential PET-OMat"}, "ground_state": {"method": "r²SCAN", "program": "our DFT code", "energy_above_hull_meV_per_atom": 18, "magnetic_order": "none"}, "notes_on_the_results": {"notes": ["The study in r²SCAN has these doubts. The closed shell at a charge of +1 came out unstable beside a stable open one, from whose structure it wasn't started. So a lower form or spin of it may have been missed, and its energy and levels aren't settled. That charge may be the lowest in mid-gap, so the energy there isn't settled. A charge of 0 may be stable too, since there is only a bound on its energy. The hybrid ran only on its structures, so a level beside a charge of +1 isn't settled here either.", "As the Fermi level rises through the gap, the defect's charge seems to go from +3 to +2, then −1. (+3/+2) isn't settled, and came out 1.09 eV above the valence-band top and 1.09 eV below the conduction-band bottom. (+2/−1) isn't settled: at a charge of 0, the search for a trapped hole found only one that has at most a quarter of its orbital on any one atom, and whose depth this method can't give. Such a carrier can still be a small polaron that one atom shares with its neighbours. By r²SCAN or r²SCAN+rVV10, with the self-interaction taken out, most that we examined had over two thirds of their orbital on seven atoms. Whatever that state's energy, the charges +1 and −1 cross 0.99 eV above the valence-band top and 1.19 eV below the conduction-band bottom, so the acceptor level is at least that deep. The charge of +2 may not be stable at all, since the state at a charge of 0 may lie lower.", "Counting from the valence-band top, the study from r²SCAN's energies, in HSE06's gap of 1.7 eV, has (+3/+2) at 0.52 eV; (+2/−1) unsettled at 0.61 eV. That puts (+3/+2) 1.17 eV below HSE06's conduction-band bottom. Not all of that study's levels are settled.", "At a charge of −1, it has 2 N at 2.11 Å, where Ca had 6 N at 2.63 to 2.84 Å (of which 4 N are now 3.11 to 3.48 Å away), and lies 0.7 Å off the site. At a charge of +2, with one unpaired electron and 85% of the atoms' spin on two N, it has 4 N at 2.21 to 2.36 Å, where Ca had 6 N at 2.63 to 2.84 Å (of which 2 N are now 3.23 to 3.27 Å away), and lies 0.6 Å off the site, and 2 N atoms have moved 1.4 Å off their sites, and two N have formed a bond of 1.31 Å. At a charge of +3, with two unpaired electrons and 87% of the atoms' spin on two N, it has 4 N at 2.17 to 2.35 Å, where Ca had 6 N at 2.63 to 2.84 Å (of which 2 N are now 3.22 to 3.26 Å away), and lies 0.6 Å off the site, and 2 N atoms have moved 1.3 Å towards the defect's site, and two N have formed a bond of 1.27 Å.", "At a charge of +2, DD-RSH-CAM leaves a force of 0.8 eV/Å, net of any in the perfect cell, on an atom, so that state might gain up to some tenths of an eV by relaxing.", "These further numbers aren't settled. By DD-RSH-CAM's own states, at +3, +2, +1 and −1, (+2/−1) lies 1.05 eV below the conduction-band bottom."]}, "run_times": {"this_property": ["Our DFT code, r²SCAN DFPT permittivity and Born charges with their ground state (7 atoms, 196 k-points, further k-points of its own for the field's response): 12 s on 16 vCPUs (AMD EPYC).", "Our DFT code, RPA@r²SCAN dielectric matrix at one q-point with its ground state (7 atoms, 9 k-points, 1,038 empty bands, 150 eV screening cutoff): 21 s on 16 vCPUs (Intel Xeon).", "Our DFT code, DD-RSH-CAM single point (7 atoms, 128 k-points): 37 s on 16 vCPUs (Intel Xeon).", "Our DFT code, DD-RSH-CAM's screened stand-in single point with band energies (7 atoms, 128 k-points, bands at 1 k-point): 47 s on 16 vCPUs (Intel Xeon).", "Our DFT code, r²SCAN single point (7 atoms, 72 k-points): 5 s on 4 vCPUs (AMD EPYC).", "Our DFT code, HSE06 single point with band energies (7 atoms, 128 k-points, bands at 1 k-point): 24 s on 16 vCPUs (AMD EPYC).", "Our DFT code, r²SCAN single point with band energies (7 atoms, 216 k-points, bands at 4 k-points): 5 s on 4 vCPUs (AMD EPYC).", "Our DFT code, r²SCAN DFPT Γ-point phonons, permittivity and Born charges with their ground state (7 atoms, 196 k-points, further k-points of its own for the field's response): 16 s on 16 vCPUs (AMD EPYC).", "Our DFT code, r²SCAN DFPT Γ-point phonons with their ground state (7 atoms, 768 k-points): 27 s on 16 vCPUs (AMD EPYC).", "pydefect, finite-size charge corrections, 29 runs: 2 to 4 s each on 4 vCPUs, summing to 72 s.", "Its runs, timed or not, include those on the perfect crystal, and the semilocal search for the defect's structures."]}}